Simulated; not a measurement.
{"formula": "Mg2Au2Sb", "space_group": "P4/mbm", "property": "electric field gradients and quadrupole couplings", "method": {"name": "r²SCAN", "program": "dft", "known_error": "These runs use's own PAW data, which differ from the ground state's."}, "notes": ["The gradients are for atoms at rest. Vzz is the tensor's principal value of largest size. A coupling is the size of eQVzz/h, for the isotope's tabulated quadrupole moment Q (Stone, IAEA, INDC(NDS)-0833, 2021).", "Spin–orbit coupling is left out, which can move the gradients at and beside Au and Sb. In our tests it moved some heavy elements' by next to nothing, and Bi's in Bi₂Se₃ by over half."], "caution": "Some of these results are doubtful; see the notes after them.", "structure": {"cell": {"a": 7.747, "c": 3.292}, "sites": [["Mg", "4g", 0.1602, 0.6602, 0], ["Au", "4h", 0.3667, 0.8667, 0.5], ["Sb", "2b", 0, 0, 0.5]], "relaxed_in": "r²SCAN", "starting_structure": "a calculated one from the Alexandria database"}, "values": {"sites": {"Mg": {"Vzz_1e21_V_per_m2": 1.66, "asymmetry": 0.49, "isotope": "25Mg", "quadrupole_coupling_size_MHz": 8.0, "highest_NQR_line_MHz": 2.3}, "Au": {"Vzz_1e21_V_per_m2": -10.9, "asymmetry": 0.21, "Vzz_axis": "at right angles to c (towards a neighbouring Au)", "isotope": "197Au", "quadrupole_coupling_size_MHz": 144, "highest_NQR_line_MHz": 72.6}, "Sb": {"Vzz_1e21_V_per_m2": null}}}, "ground_state": {"method": "r²SCAN", "program": "dft", "energy_above_hull_meV_per_atom": 111, "magnetic_order": "none"}, "notes_on_the_results": {"notes": ["In 10²¹ V/m², Vzz comes out as −0.68 (asymmetry 0.00) at Sb. That isn't given as a value, since it changes much with the k-points.", "By Löwdin's projections in the DFT code, Au's d orbitals hold 9.79 electrons, and dxy + dx²−y² − (dxz + dyz)/2 − dz² is +0.01, with z along the axis of Vzz. These counts move charge from anions to cations, so they compare only between sites with like neighbours, and to about 0.03 electron. A positive imbalance makes Vzz more positive, but uneven p orbitals, which aren't counted, often outweigh it.", "The gradient at Au is less sure than the known error says. Those of linear gold(I) were 11 to 38% too small, and those of square-planar gold(III) up to 1.9 mm/s off, most of all where the measured one is near zero.", "At Mg, a coarser mesh of k-points may change the gradient by up to a quarter, or by 0.04 × 10²¹ V/m² where it is small."]}, "run_times": {"this_property": ["r²SCAN single point with electric field gradients (10 atoms, 2,106 k-points): 2.0 min on 4 vCPUs (Intel Xeon).", "r²SCAN single point with electric field gradients on a coarser k-mesh as a check (10 atoms, 980 k-points): 37 s on 4 vCPUs (Intel Xeon).", "r²SCAN single point (10 atoms, 450 k-points): 20 s on 4 vCPUs (AMD EPYC).", "Together these used 12 vCPU-minutes."]}}